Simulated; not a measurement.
{"formula": "YbAl2C2", "space_group": "P-3m1", "property": "band gap", "method": {"name": "HSE06, without phonons or spin–orbit coupling", "program": "dft", "known_error": "We have no test on such magnets, and in our tests on 44 magnetic insulators of 3d metals HSE06 missed the measured gap by 0.7 eV on average."}, "notes": ["The least direct gap is taken within one spin.", "HSE06 with spin–orbit coupling isn't set up here for magnets.", "Spin–orbit coupling, which is left out, may change this gap.", "The remaining notes are on the crystal's structure and ground state.", "r²SCAN binds trivalent Yb too weakly, by about 0.6 eV for each Yb atom beyond its usual error, and divalent YbCl₂ by 0.4, in our tests against measurement. It also puts Yb's filled 4f levels too high, which narrows the gap of a compound of divalent Yb or closes it."], "caution": "Some of these results are doubtful; see the notes after them.", "structure": {"cell": {"a": 3.459, "c": 6.096}, "sites": [["Yb", "1a", 0, 0, 0], ["Al", "2d", "1/3", "2/3", 0.362], ["C", "2d", "1/3", "2/3", 0.715]], "relaxed_in": "r²SCAN", "starting_structure": "a calculated one from the Open Quantum Materials Database"}, "values": {"band_gap_eV": 0.33, "gap_type": "indirect", "valence_top_at": "Γ", "conduction_bottom_at": "M", "least_direct_gap_eV": 0.69, "least_direct_gap_at": "M", "band_gap_with_spin_orbit_eV": null}, "ground_state": {"method": "r²SCAN", "program": "dft", "energy_above_hull_meV_per_atom": 0, "band_gap_eV": 0.0, "band_gap_with_spin_orbit_eV": 0.0, "magnetic_order": "ferromagnetic", "kind_of_order_is_decided_in_this_method": false}, "notes_on_the_results": {"notes": ["Both edges belong to the majority spin.", "The moments change markedly in HSE06: one on Yb is 0.00 μB, against 0.18 μB in r²SCAN.", "The remaining notes are on the crystal's structure and ground state.", "The magnetic order is undecided, since the lowest states are too close to rank with confidence. DFT often gives a metal weak moments that the real one lacks, so this one's may not be real.", "Spin–orbit coupling takes the ground state's density of states at the Fermi level from 0.55 to 0.91 per eV per atom. So large a change may come from a sharp peak, and is then unreliable."]}, "run_times": {"this_property": ["HSE06 single point with band energies, 2 runs (5 atoms, 288 k-points, spin-polarised): 66 s (bands at 5 k-points) and 3.9 min (bands at 6 k-points) on 16 vCPUs."]}}